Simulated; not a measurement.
{"film": "NiAl", "face": "NiAl(100)", "precursor": "Ni(CO)4", "co_reactants": ["Al(CH3)2Cl", "H2"], "about": "A calculated cycle of thermal atomic layer deposition (ALD), in growth on one face of the film itself, so it says nothing of nucleation on another material. Its values are calculated, and use a measurement only where they say so. The precursor and the process may never have been tried, and volatility wasn't calculated. * marks an adsorbed species, (g) a gas and (s) a solid. Formulas show which atoms are joined, and no multiple bonds.", "caveat": "In rev-vdW-DF2's tests of this slab with Cl, CO and an adatom, a finer k-mesh than the energies' moved an energy of adsorption by up to 0.02 eV (1.4%), a wider cell (where the site was the same) by 0.007 eV (0.4%), and more held layers by 0.03 eV (1.9%), where the percentages are of those energies' mean size.", "series": ["Thermal ALD on NiAl(100) with Al(CH3)2Cl and then H2, in which the metal's precursor changes", "Thermal ALD on NiAl(100) from Ni(CO)4, in which the co-reactant changes", "Thermal ALD from Ni(CO)4 and Al(CH3)2Cl and then H2, in which the film or its face changes"], "conditions": "Ni(CO)4 at 10 Pa for 2 s, then Al(CH3)2Cl at 100 Pa for 10 s, then H2 at 100 Pa for 10 s, each followed by 5 s in vacuum. Single Al(CH3)2Cl units are in equilibrium with larger molecules, which are taken to land as such units with no barrier.", "method": {"slab": "The slab was cut from the crystal at rev-vdW-DF2's lattice (a = 2.881 Å), and is 8.6 Å thick, with its lowest 57% of atoms held and Al outermost. In rev-vdW-DF2 its surface energy is 26% above that of the lowest face that was tried, (110), at chemical potentials midway between those of the film's equilibria with its two neighbouring solids.", "dft": "Plane-wave PAW DFT in our DFT code. Each adsorbed fragment and each step was calculated alone on a slab about 11 to 14 Å wide. Learned potentials proposed poses and paths, and rev-vdW-DF2 gave the structures and the adsorbates' harmonic vibrations. r²SCAN+rVV10, optB88-vdW and RPBE are single points on those. optB88-vdW is close kin to rev-vdW-DF2, so their agreement shows little. RPBE has no dispersion, and can leave a molecule unbound on those structures, which acts as a false barrier to its landing, so its kinetics means little for bulky precursors.", "network": "The steps were listed by rule: the loss of each ligand, the scissions of small fragments, chosen transfers of H and of ligands, and the ways to volatile products. A step outside that list may be faster. A metal complex or silane that any of our cycles doses is taken only in the pose in which it lands, even where a step makes it on the face. Some have a form that is lower by 0.2 to about 2 eV, so such a step can be far too slow. No step here joins C* to C2*, which can matter. The co-reactant by itself runs on all this cycle's steps, which depend on the precursor's ligands, so its own deposit, and whether growth counts as self-limited, can differ greatly between cycles on one face.", "rates": "Harmonic transition-state theory, on the adsorbates' own modes less a saddle's lowest, with those under 50 cm⁻¹ raised to that, and ideal gases with their full entropy. There's no tunnelling, and equivalent paths count once. Diffusion and a molecule's landing in its adsorbed state are assumed to have no barrier. An atom joins or leaves a solid, with no barrier, as a bare adatom. On a flat face a lone one usually lies well above the solid, so the last ligand may leave more easily at a real step or island. A metal atom can also do so with one of the face's O, as at a kink, and in a further run with one halogen. Either can give etching, which may or may not be real. Where DFT's layers of a compound film's own elements, or of Al or Zn, gather into islands, atoms also pass straight between those and the solids, which can speed etching as well as growth, though a step's values are a lone adatom's. Other atoms first have to leave theirs.", "simulation": "Our own mean-field rate equations, with 15 sites a nm² and nothing fitted to measurements, ran from the clean face for up to 100 cycles. Residues can go on building up for thousands, so even a growth that isn't marked as still changing may later fall, or stop. By-products never return, one with a metal, Si or B but no C or H leaves no faster than its vapour pressure in that functional allows (where it isn't also a reactant, and the calculated solids and 100 Pa of O2 can make it up; RPBE's is often many powers of ten above the others', and can give false etching), and the face keeps its structure. In a cycle, residues stay on top and block the face, and a solid that their chemical potentials favour is only noted. The precursor was also run by itself, on the steps that all its cycles on this face share, and once more with its metal's carbides, nitrides, oxides and phosphides free to grow and one atomic layer of the film within reach. Any carbon of its own can also become graphite, with no barrier, in a third such run, and in no other. In those three its own O, and its N except on a nitride, are crowded as its other fragments are. No other solid has a surface of its own, so the model can miss the growth of an oxide that ends a real window. The cycles ended sooner only where they repeated exactly, or were very slow to integrate. Any others are marked as still changing if their deposit varied by over 5% plus 0.005 atoms a nm² in the last 30, unless they swing. A swing's mean can depend on the time steps. The metal and each calculated compound of the film's two elements can grow, with no barrier to nucleation or to mixing, though a bare metal atom reaches a compound only through its pure solid, and one atomic layer of the earlier film can react in each cycle, or in the whole of a reactant's run by itself. Many windows rest on that depth. Bare foreign adatoms that are under 1e-20 a site name no solid, unless the face also holds islands of them, or bare carbon chains.", "crowding": "A fragment's binding weakens as in DFT's layers of it, or of one with the same two or more atoms other than H, and steeply beyond the densest, which a small cell can make too sharp for a large ligand. Any other, and NH3, is raised by the layer's spreading pressure times its van der Waals footprint, and if it's volatile by at most its binding. Any attraction in DFT's layers is left out, unless single atoms gather into islands. A gas with a calculated vapour pressure counts as volatile above 1e-4 Pa, a sharp switch that can itself start or stop the growth. Only this cycle's own layers lend their curves, so another cycle on this face may crowd the same fragment differently. A molecule that may lie on top of the layer takes almost no room, so one that evaporates slowly can pile up past a layer. A metal complex's saddle is raised as its reactants are, and any other by the mean of its two sides. There are no hydrogen bonds between unlike species, so NH3 and H2O are hindered too much. In 5678 of our rev-vdW-DF2 calculations of a fragment or a saddle in a layer of another, made after this rule was chosen, the mean rise was 0.52 eV, and 0.80 eV by this rule, whose mean error was 0.50 eV (77% of the rises' mean size). 40% of those layers were of O, CO, Cl or F, and 75% on pure metals. A full layer can jam, since a step's products need their whole size in it, which can give a false lack of growth. Growth can be very sensitive to those sizes: making one residue 7% smaller cut one cycle's a hundredfold, and giving fragments that differ only in H their own sizes, in place of one, moved some onsets by over 200 K, in several functionals alike. The model also assumes that H crowds only H, that bare metal atoms crowd only each other, that a co-reactant's own O, N, halogen, Si, B, Al or Zn species crowd only each other (but for O beside a halide or oxide precursor), and that all the rest crowd each other. In DFT's layers those groups do crowd each other. The assumption stands in for a real layer's defects and for reactions on top of it, so the groups' amounts can add up to more than a real face holds. One further run has a single group."}, "checks_against_measurements": ["This model missed our pass mark against published processes (70% of each outcome right, and temperatures within 50 K, better than guessing their median and 75% in order). So did an earlier version, whose cases guided its changes. It ran at its own doses, on flat faces, and is fitted to no case, but wasn't built blind to any. Growth counted, self-limited or not, at any temperature that the paper tried, unless one foreign solid stayed favoured. The figures are rev-vdW-DF2's. Its new cases are too few for a pass. Of 6 processes that grew the metal, it grew it in 3, but all of those are just old cases with one more dose. In 6 that grew an oxide or a nitride, it grew no metal, but nothing else either. For 7 precursors, its temperatures of decomposition were a mean 219 K from the published ones (42% of the absolute temperature; +162 K with its sign), or 120 K (23%; +40 K) if their carbon can become graphite, against 85 K for guessing their median. Many of the published ones are only upper bounds, and one is disputed. On the old cases, which are no test of the changes, it grew the metal in 19 of the 24 that did (RPBE in 4, and rev-vdW-DF2 in 2 if every adsorbate crowds every other), and wrongly in 3 of the 11 that didn't. It was off by 78 K (16%; +58 K) in 18 lowest reported temperatures of growth, against 47 K for guessing, and by 267 K (50%; +255 K) in 8 of decomposition, or 126 K (24%; +37 K) with graphite, against 86 K. Temperatures outside 50 to 650 °C count as those ends, and without graphite 9 of the 15 precursors didn't decompose below 650 °C. Most of the processes that grew the metal burn the ligands of Ru, Rh or Ir, and none confirms the model's growth from a chloride, or of a silicide or an aluminide.", "The model also missed our pass mark on published processes for Co, Cu, Ni, Pt, W and four nitrides, with no silicide or aluminide among them. They were listed beforehand, but the model was then changed after runs on closely related cycles, and a few weren't calculated. In rev-vdW-DF2 it grew the metal in 13 of 15 that did (7 if every adsorbate crowds every other, and 4 in RPBE), though two of those were only a Cu precursor's own decomposition. The count stayed at 13 until more of nitrogen's steps were added, which made it 14, but that came after these results had been seen, so the gain is no test. It grew the metal in just 2 of 12 more that had been set aside as poorer tests. It grew a conducting nitride in 2 of 10 that did, and only from 450 °C. Of 28 that gave an oxide, another nitride or nothing, it wrongly grew the conductor in 11 (4 with that crowding), and nothing in 14. With O₂ or O₃ as the only co-reactant, all 12 processes of Co, Cu, Ni and W really gave oxides, but it gave the metal in 7. It was off by a mean 122 K (23% of the absolute temperature; +89 K with its sign) in 11 lowest reported temperatures of growth, most of all on the nitrides, against 79 K for guessing their median. In 11 temperatures of decomposition, many only bounds and none on Cu or Ni, it was off by 264 K (51%; +264 K), or 135 K (26%; +84 K) with graphite, against 66 K. Those figures count as 650 °C the 2 that didn't grow below that, and the 7 that didn't decompose (1 with graphite).", "Against the tabulated enthalpies of 26 whole reactions of 12 precursors (halides, carbonyls and RuO₄), for each molecule of precursor, the mean absolute error was 1.57 eV (47% of the mean size) in rev-vdW-DF2, 1.59 (47%) in r²SCAN+rVV10, 1.94 (57%) in optB88-vdW and 1.76 (52%) in RPBE. Every one was too far uphill in every method, so the methods' spread doesn't show this error. VASP repeated three of them in all but RPBE, and was a further 0.05 to 0.36 eV uphill (2% to 13% of the error). In rev-vdW-DF2, 93 differences between them of over 0.3 eV (5.1 on average) were 15% off, and 95% had the right sign. So rev-vdW-DF2 missed our pass mark (0.5 eV and 15%). For 3 that burn two precursors' ligands, the mean absolute error was 5.53 eV (8.9% of the mean size) in rev-vdW-DF2, 4.46 (7.1%) in r²SCAN+rVV10, 5.67 (9.1%) in optB88-vdW and 4.88 (7.8%) in RPBE. So rev-vdW-DF2 missed our pass mark (the same).", "Against 15 barriers of small molecules on Ru, Rh, Ir and NiAl, derived from measurements (three are those of functionals that match molecular beams, one of them RPBE), the mean absolute error was 0.41 eV (46% of the mean size) in rev-vdW-DF2, 0.50 (55%) in r²SCAN+rVV10, 0.35 (39%) in optB88-vdW and 0.16 (18%) in RPBE. On average rev-vdW-DF2 put the 7 from the gas 0.56 eV (77%) too low, the 5 splittings on the surface 0.29 eV (31%) too low and the 3 recombinations 0.28 eV (22%) too high. In rev-vdW-DF2, 29 differences between them of over 0.2 eV (0.87 on average) were 58% off, and 86% had the right sign. So rev-vdW-DF2 missed our pass mark (0.2 eV and 25%, with differences under 50% off and 85% right in sign). RPBE met it. Trends between faces are barely tested. No measured case had a halogen, a precursor or a large ligand, or was on Mo or a silicide.", "Against 9 binding energies of H, O and small molecules on Ru, Rh and Ir, derived from measurements, the mean absolute error was 0.33 eV (29% of the mean size) in rev-vdW-DF2, 0.49 (43%) in r²SCAN+rVV10, 0.33 (29%) in optB88-vdW and 0.29 (25%) in RPBE. In rev-vdW-DF2, all of them were too strong. RPBE's error is mostly that of NH₃ and two alkanes, which it binds too weakly or not at all. In rev-vdW-DF2, 7 differences between them of over 0.2 eV (0.61 on average) were 25% off, and 100% had the right sign. So rev-vdW-DF2 missed our pass mark (0.2 eV and 25%, with differences under 50% off and 85% right in sign). Trends between faces are barely tested. No measured case had a halogen, a precursor or a large ligand, or was on Mo or a compound."], "this_network": {"fragments": 61, "steps": {"with a saddle": 80, "with no saddle on their lowest proposed path": 5, "with an estimated top": 4, "dropped, since a fragment of theirs falls apart by itself": 2, "left out for want of a value": 1}, "layers": 15, "left_out": ["AlCl* + H* → Al* + HCl*"]}, "how_steps_are_given": "Each functional's list is the reaction energy and the barrier (electronic, in eV), and log10 of the rate constant per second at 200, 300 and 400 °C. All are for the bare face, and count from reactants that lie apart, so crowding changes them. A rate is the constant times each reactant's coverage, and a landing's is for one site at its dose's pressure. The bonds and the prefactor are rev-vdW-DF2's, and the prefactor goes with the electronic barrier at 300 °C. The lists of fastest steps rank only scissions, chosen transfers and desorption, and not additions or most other reverse steps, which may be faster.", "cycle": {"simulation": "rev-vdW-DF2's at 225 °C", "outcome": "unlimited growth, with solid C favoured; the precursor by itself deposits more if its residues can form Ni3C (which is unstable to its elements at 300 °C, and so stands for an impure film)", "its last cycle's balance for each Ni atom, to two figures, without traces but with side reactions, which an endless supply of gas can make huge": "Ni(CO)4(g) + 0.053 [Al(CH3)2Cl]2(g) + 1200 Al(CH3)2Cl(g) → 0.065 Ni5Al3(s) + 0.67 NiAl(s) + 600 Al(CH3)3(g) + 600 Al(CH3)Cl2(g) + 4 CO(g) + 2.5 CH3(g)", "route": "One closed route along that cycle's net flows, for one unit of NiAl. Others run beside it, so its net reaction needn't be the balance. On balance this route takes up no H2.", "net": {"reaction": "Ni(CO)4(g) + 2 Al(CH3)2Cl(g) → NiAl(s) + Al(CH3)Cl2(g) + 4 CO(g) + 3 CH3(g)", "electronic energy, and free energy at 200, 300 and 400 °C with each gas at 1 bar, in eV": {"rev-vdW-DF2": [7.09, 3.49, 2.83, 2.18], "r²SCAN+rVV10": [6.67, 3.07, 2.41, 1.76], "optB88-vdW": [7.04, 3.44, 2.79, 2.14], "RPBE": [6.57, 2.97, 2.32, 1.67]}, "agreement": "The functionals agree on the sign at 300 °C, where they differ by up to 0.51 eV, or 20% of its mean size.", "by_other_methods": {"about": "Enthalpy at 298 K, partly from measurement. The gases and the solid's free atoms are in each method, in Gaussians, with rev-vdW-DF2's vibrations. The atoms condense by their elements' measured enthalpies of sublimation (CRC Handbook, 2000), and a compound forms from its elements in rev-vdW-DF2. It has no spin–orbit coupling, whose lowering of a heavy atom would put deposition further downhill. No rate or simulation uses it. Against the tabulated enthalpies of 12 reductions of gaseous halides and oxides by H₂, the mean absolute error was 0.46 eV (20% of the mean size) in ωB97M-V, 0.55 (23%) in ωB97M(2) and 0.35 (15%) in CCSD(T). So ωB97M-V missed our pass mark (0.5 eV and 15%). On the 26 reactions by which the slabs' methods were checked, the mean absolute error was 0.72 eV (21% of the mean size) in ωB97M-V, 0.85 (25%) in ωB97M(2) and 0.32 (9.4%) in CCSD(T). On the 3 that burn ligands, the mean absolute error was 1.68 eV (2.7% of the mean size) in ωB97M-V, 1.68 (2.7%) in ωB97M(2) and 0.32 (2.1%) in CCSD(T) (on the 1 that gave a value). No scored case had Rh or Ir. The double hybrid ωB97M(2) can break down on Ni and Co complexes: it gives 4.0 eV for Ni(CO)4 → Ni + 4 CO, over twice CCSD(T)'s 1.9. No scored case had Co.", "enthalpy_at_25_°C_eV": {"CCSD(T)": 5.78, "ωB97M-V": 4.93, "ωB97M(2)": 8.17}}}, "doses": [{"dose": "Ni(CO)4", "sum": "3/2 NiAl(s) + Ni(CO)4(g) → 1/2 Ni5Al3(s) + 4 CO(g)", "steps": [{"step": "Ni(CO)4(g) → Ni(CO)4*", "rev-vdW-DF2": [-2.13, 0.0, 3.8, 3.7, 3.7], "r²SCAN+rVV10": [-2.44, 0.0, 3.8, 3.7, 3.7], "optB88-vdW": [-2.21, 0.0, 3.8, 3.7, 3.7], "RPBE": [-0.58, 0.0, 3.8, 3.0, 2.3]}, {"step": "Ni(CO)4* → Ni(CO)3* + CO*", "note": "Its lowest proposed path had no saddle. Any further barrier is the height of a pose on that path over the lowest one.", "rev-vdW-DF2": [-1.05, 0.0, 13.0, 13.1, 13.1], "r²SCAN+rVV10": [-1.05, 0.05, 12.6, 12.7, 12.8], "optB88-vdW": [-1.03, 0.0, 13.0, 13.1, 13.1], "RPBE": [-1.06, 0.0, 13.0, 13.1, 13.1], "log10_prefactor": 13.1}, {"step": "Ni(CO)3* → Ni(CO)2* + CO*", "rev-vdW-DF2": [-1.46, 0.01, 12.5, 12.5, 12.5], "r²SCAN+rVV10": [-1.73, 0.0, 12.6, 12.6, 12.6], "optB88-vdW": [-1.47, 0.02, 12.4, 12.4, 12.5], "RPBE": [-1.16, 0.0, 12.6, 12.6, 12.6], "bonds_at_the_saddle": "Ni–C 2.12 Å", "log10_prefactor": 12.6}, {"step": "Ni(CO)2* → Ni(CO)* + CO*", "rev-vdW-DF2": [-0.27, 0.73, 5.2, 6.6, 7.5], "r²SCAN+rVV10": [-0.2, 0.92, 3.3, 4.9, 6.1], "optB88-vdW": [-0.36, 0.66, 6.0, 7.2, 8.0], "RPBE": [0.09, 0.73, 5.2, 6.6, 7.5], "bonds_at_the_saddle": "Ni–C 2.69 Å", "log10_prefactor": 13.0}, {"step": "Ni(CO)* → Ni* + CO*", "rev-vdW-DF2": [0.23, 1.1, 1.2, 3.2, 4.6], "r²SCAN+rVV10": [0.27, 1.28, -0.7, 1.7, 3.3], "optB88-vdW": [0.16, 1.06, 1.6, 3.6, 4.9], "RPBE": [0.59, 1.1, 1.2, 3.2, 4.6], "bonds_at_the_saddle": "Ni–C 2.65 Å", "log10_prefactor": 12.9}, {"step": "CO* → CO(g)", "times": "4", "rev-vdW-DF2": [1.83, 1.83, -2.1, 1.2, 3.5], "r²SCAN+rVV10": [2.04, 2.04, -4.4, -0.7, 1.9], "optB88-vdW": [1.85, 1.85, -2.3, 1.0, 3.4], "RPBE": [1.1, 1.1, 5.6, 7.6, 8.9], "log10_prefactor": 17.3}, {"step": "Ni* → Ni(s)", "reaction_energy_eV": {"rev-vdW-DF2": 0.21, "r²SCAN+rVV10": -0.05, "optB88-vdW": 0.28, "RPBE": 0.38}}, {"step": "5/2 NiAl(s) → 1/2 Ni5Al3(s) + Al*", "times": "3/5", "reaction_energy_eV": {"rev-vdW-DF2": 0.49, "r²SCAN+rVV10": 0.64, "optB88-vdW": 0.39, "RPBE": 0.51}}, {"step": "2/3 Ni(s) + Al* → 1/3 Ni2Al3(s)", "times": "3/2", "reaction_energy_eV": {"rev-vdW-DF2": -0.52, "r²SCAN+rVV10": -0.55, "optB88-vdW": -0.47, "RPBE": -0.51}}, {"step": "5/9 Ni2Al3(s) → 2/9 Ni5Al3(s) + Al*", "times": "9/10", "reaction_energy_eV": {"rev-vdW-DF2": 0.2, "r²SCAN+rVV10": 0.27, "optB88-vdW": 0.17, "RPBE": 0.2}}]}, {"dose": "Al(CH3)2Cl", "sum": "1/2 Ni5Al3(s) + 2 Al(CH3)2Cl(g) → 5/2 NiAl(s) + Al(CH3)Cl2(g) + 3 CH3(g)", "steps": [{"step": "Al(CH3)2Cl(g) → Al(CH3)2Cl*", "times": "2", "rev-vdW-DF2": [-1.97, 0.0, 4.7, 4.9, 4.8], "r²SCAN+rVV10": [-2.16, 0.0, 4.0, 4.8, 4.8], "optB88-vdW": [-2.01, 0.0, 4.5, 4.9, 4.8], "RPBE": [-1.07, 0.0, 4.9, 4.9, 4.8]}, {"step": "Al(CH3)2Cl* → Al(CH3)2* + Cl*", "rev-vdW-DF2": [-0.19, 0.16, 11.1, 11.4, 11.6], "r²SCAN+rVV10": [-0.22, 0.19, 10.8, 11.1, 11.4], "optB88-vdW": [-0.14, 0.17, 11.1, 11.4, 11.6], "RPBE": [-0.27, 0.14, 11.4, 11.6, 11.8], "bonds_at_the_saddle": "Al–Cl 3.12 Å", "log10_prefactor": 12.8}, {"step": "Al(CH3)2Cl* → Al(CH3)Cl* + CH3*", "rev-vdW-DF2": [-0.46, 0.0, 12.4, 12.3, 12.3], "r²SCAN+rVV10": [-0.4, 0.02, 12.2, 12.2, 12.2], "optB88-vdW": [-0.49, 0.0, 12.4, 12.4, 12.4], "RPBE": [-0.6, 0.0, 12.4, 12.3, 12.4], "bonds_at_the_saddle": "Al–C 2.42 Å", "log10_prefactor": 12.3}, {"step": "Al(CH3)2* → Al(CH3)* + CH3*", "rev-vdW-DF2": [-0.82, 0.06, 11.9, 12.0, 12.1], "r²SCAN+rVV10": [-0.79, 0.16, 10.8, 11.1, 11.3], "optB88-vdW": [-0.89, 0.01, 12.4, 12.4, 12.4], "RPBE": [-0.97, 0.07, 11.7, 11.9, 12.0], "bonds_at_the_saddle": "Al–C 2.98 Å", "log10_prefactor": 12.5}, {"step": "Al(CH3)Cl* + Cl* → Al(CH3)Cl2*", "rev-vdW-DF2": [-0.03, 0.22, 10.4, 10.9, 11.1], "r²SCAN+rVV10": [-0.05, 0.26, 10.0, 10.5, 10.8], "optB88-vdW": [-0.05, 0.18, 10.8, 11.1, 11.4], "RPBE": [0.02, 0.24, 10.2, 10.6, 10.9], "bonds_at_the_saddle": "Al–Cl 3.27 Å", "log10_prefactor": 12.8}, {"step": "Al(CH3)Cl2* → Al(CH3)Cl2(g)", "rev-vdW-DF2": [2.57, 2.57, -9.4, -4.8, -1.6], "r²SCAN+rVV10": [2.75, 2.75, -11.3, -6.4, -3.0], "optB88-vdW": [2.64, 2.64, -10.1, -5.4, -2.1], "RPBE": [1.71, 1.71, -0.3, 2.7, 4.8], "log10_prefactor": 17.8}, {"step": "Al(CH3)* → Al* + CH3*", "note": "Its top isn't a converged saddle, but is held where a learned potential's was.", "rev-vdW-DF2": [-0.22, 0.78, 3.4, 4.8, 5.8], "r²SCAN+rVV10": [-0.27, 0.82, 3.0, 4.5, 5.5], "optB88-vdW": [-0.23, 0.81, 3.1, 4.6, 5.6], "RPBE": [0.01, 1.11, 0.0, 2.0, 3.4], "log10_prefactor": 11.7}, {"step": "1/2 Ni5Al3(s) + Al* → 5/2 NiAl(s)", "reaction_energy_eV": {"rev-vdW-DF2": -0.49, "r²SCAN+rVV10": -0.64, "optB88-vdW": -0.39, "RPBE": -0.51}}, {"step": "CH3* → CH3(g)", "times": "3", "rev-vdW-DF2": [2.71, 2.71, -12.1, -7.3, -4.0], "r²SCAN+rVV10": [2.61, 2.61, -11.1, -6.5, -3.3], "optB88-vdW": [2.72, 2.72, -12.2, -7.4, -4.1], "RPBE": [2.31, 2.31, -7.9, -3.9, -1.0], "log10_prefactor": 16.5}]}]}, "competing_reactions": {"fastest_steps_of_each_reactant_and_ligand": {"Ni(CO)4*": [{"step": "Ni(CO)4* → Ni(CO)3* + CO*", "values": "as above"}, {"step": "Ni(CO)4* → Ni(CO)4(g)", "rev-vdW-DF2": [2.13, 2.13, -3.7, 0.2, 2.9], "r²SCAN+rVV10": [2.44, 2.44, -7.0, -2.5, 0.6], "optB88-vdW": [2.21, 2.21, -4.6, -0.5, 2.3], "RPBE": [0.58, 0.58, 12.8, 13.1, 13.1], "log10_prefactor": 18.9}], "Al(CH3)2Cl*": [{"step": "Al(CH3)2Cl* → Al(CH3)Cl* + CH3*", "values": "as above"}, {"step": "Al(CH3)2Cl* → Al(CH3)2* + Cl*", "values": "as above"}, {"step": "Al(CH3)2Cl* → Al(CH3)2Cl(g)", "rev-vdW-DF2": [1.97, 1.97, -2.6, 0.9, 3.4], "r²SCAN+rVV10": [2.16, 2.16, -4.6, -0.7, 2.0], "optB88-vdW": [2.01, 2.01, -3.0, 0.6, 3.1], "RPBE": [1.07, 1.07, 7.0, 8.8, 10.1], "log10_prefactor": 18.2}], "H2*": [{"step": "H2* → H2(g)", "rev-vdW-DF2": [0.04, 0.04, 11.3, 11.2, 11.1], "r²SCAN+rVV10": [0.03, 0.03, 11.4, 11.3, 11.2], "optB88-vdW": [0.05, 0.05, 11.2, 11.1, 11.0], "RPBE": [0.0, 0.0, 11.7, 11.5, 11.4], "log10_prefactor": 11.5}, {"step": "H2* → 2 H*", "rev-vdW-DF2": [-1.0, 0.2, 8.2, 8.5, 8.6], "r²SCAN+rVV10": [-1.13, 0.22, 7.9, 8.3, 8.5], "optB88-vdW": [-1.07, 0.22, 8.0, 8.3, 8.5], "RPBE": [-0.84, 0.32, 6.9, 7.4, 7.7], "bonds_at_the_saddle": "H–H 0.83 Å", "log10_prefactor": 10.2}], "CO*": [{"step": "CO* → C* + O*", "rev-vdW-DF2": [-1.71, 0.45, 8.3, 9.1, 9.7], "r²SCAN+rVV10": [-1.8, 0.53, 7.5, 8.4, 9.1], "optB88-vdW": [-1.84, 0.38, 9.0, 9.7, 10.2], "RPBE": [-1.76, 0.46, 8.1, 9.0, 9.6], "bonds_at_the_saddle": "C–O 2.03 Å", "log10_prefactor": 13.0}, {"step": "CO* → CO(g)", "values": "as above"}], "CH3*": [{"step": "CH3* → CH2* + H*", "rev-vdW-DF2": [-0.2, 1.3, -0.3, 1.8, 3.4], "r²SCAN+rVV10": [-0.18, 1.35, -0.9, 1.4, 2.9], "optB88-vdW": [-0.26, 1.34, -0.7, 1.5, 3.0], "RPBE": [-0.08, 1.41, -1.5, 0.8, 2.5], "bonds_at_the_saddle": "C–H 1.59 Å", "log10_prefactor": 13.2}, {"step": "CH3* → CH3(g)", "values": "as above"}]}, "the_precursor_alone": {"about": "One dose and purge of the precursor on the clean face at 400 °C, in rev-vdW-DF2's simulation.", "gases_given_off_less_taken_up_per_nm2": {"CO(g)": 7000, "Ni(CO)4(g)": -1800}, "left_on_each_nm2": {"Ni*": 12, "O*": 5.2, "C*": 5.2}, "one_of_its_routes": "Ni(CO)4(g) → Ni(s) + 4 CO(g)", "steps": [{"step": "Ni(CO)4(g) → Ni(CO)4*", "values": "as above"}, {"step": "Ni(CO)4* → Ni(CO)3* + CO*", "values": "as above"}, {"step": "Ni(CO)3* → Ni(CO)2* + CO*", "values": "as above"}, {"step": "Ni(CO)2* → Ni(CO)* + CO*", "values": "as above"}, {"step": "Ni(CO)* → Ni* + CO*", "values": "as above"}, {"step": "CO* → CO(g)", "times": "4", "values": "as above"}, {"step": "Ni* → Ni(s)", "values": "as above"}]}, "by_thermodynamics": {"about": "Each reactant's most favourable overall reaction by itself or with the film, whatever its rate, among the calculated solids and this network's gases, by rev-vdW-DF2's free energy at 300 °C.", "Ni(CO)4": {"reaction": "49/6 NiAl(s) + Ni(CO)4(g) → 11/6 Ni5Al3(s) + 4/3 Al2O3(s) + 4 C(s)", "electronic energy, and free energy at 200, 300 and 400 °C with each gas at 1 bar, in eV": {"rev-vdW-DF2": [-13.51, -11.48, -11.09, -10.68], "r²SCAN+rVV10": [-14.37, -12.34, -11.94, -11.54], "optB88-vdW": [-14.27, -12.24, -11.84, -11.44], "RPBE": [-9.69, -7.66, -7.27, -6.86]}, "agreement": "The functionals agree on the sign at 300 °C, where they differ by up to 4.67 eV, or 44% of its mean size."}, "Al(CH3)2Cl": {"reaction": "4/3 NiAl(s) + Al(CH3)2Cl(g) → 2/3 Ni2Al3(s) + 1/3 AlCl3(s) + 1/2 C(s) + 3/2 CH4(g)", "electronic energy, and free energy at 200, 300 and 400 °C with each gas at 1 bar, in eV": {"rev-vdW-DF2": [-1.4, -1.21, -1.17, -1.13], "r²SCAN+rVV10": [-1.47, -1.28, -1.24, -1.2], "optB88-vdW": [-1.41, -1.22, -1.18, -1.15], "RPBE": [-0.9, -0.7, -0.67, -0.63]}, "agreement": "The functionals agree on the sign at 300 °C, where they differ by up to 0.57 eV, or 54% of its mean size."}, "H2": "none"}, "decomposition_in_the_gas": {"method": "Single points in Gaussian bases in our DFT code, on PBE0-D3(BJ) structures, for the single steps that a search with the learned potential OrbMol-v2 found likeliest. Saddles have transition-state theory's rates, and bonds that break without one a ceiling, from rejoining at every collision. The rates are for 10 Pa of the vapour in 100 Pa of N2, and are forward ones alone, so less is lost where the products rejoin. Surfaces, chains and routes of several steps aren't counted, and can be far faster. Against 5 measured rates of silanes' and aluminium alkyls' eliminations at high pressure, the rates were off by a mean factor of 18.1 in ωB97M-V, 19.8 in PBE0-D3(BJ) and 86.0 in r²SCAN-D4. As free-energy barriers, in ωB97M-V, 8 differences between them of over 0.2 eV (0.68 on average) were 29% off, and 100% had the right sign. So ωB97M-V missed our pass mark (tenfold, with differences under 50% off and 85% right in sign). No transition metal's rate was checked, nor the slowing at low pressure. These rates aren't in the simulation.", "Ni(CO)4": {"fastest_at_400_°C": "Ni(CO)4 → Ni(CO)3 + CO", "doubts": ["Some of these results are doubtful; see the notes after them."], "log10 of a ceiling on the calculated channels' forward rate per second at 200, 300 and 400 °C": {"ωB97M-V": [4.4, 5.4, 6.0], "PBE0-D3(BJ)": [3.4, 4.7, 5.5], "r²SCAN-D4": [1.8, 3.6, 4.7], "ωB97M(2)": [0.3, 2.5, 3.9], "CCSD(T)": [2.6, 4.2, 5.1]}, "notes_on_the_results": {"doubts": ["ωB97M-V's energy of Ni(CO)4 → Ni(CO)3 + CO is 29 kJ/mol below CCSD(T)'s 131 (both electronic), so the main value is unsure."]}}, "Al(CH3)2Cl": {"fastest_at_400_°C": "Al(CH3)2Cl → Al(CH3)Cl + CH3", "doubts": ["Some of these results are doubtful; see the notes after them."], "log10 of a ceiling on the calculated channels' forward rate per second at 200, 300 and 400 °C": {"ωB97M-V": [-21.8, -14.8, -9.9], "PBE0-D3(BJ)": [-19.4, -12.7, -8.2], "r²SCAN-D4": [-18.0, -11.5, -7.2], "ωB97M(2)": [-21.3, -14.4, -9.6], "CCSD(T)": [-20.6, -13.8, -9.1]}, "notes_on_the_results": {"doubts": ["The splitting of Al2(CH3)4Cl2 isn't counted as decomposition. In ωB97M-V, 0.942% of the formula units in 10 Pa are single Al(CH3)2Cl at 100 °C, and 100% at 400 °C. The total lacks their reactions with each other, and the oligomers' own channels."]}}, "H2": {"fastest_at_400_°C": "H2 → 2 H", "log10 of a ceiling on the calculated channels' forward rate per second at 200, 300 and 400 °C": {"ωB97M-V": [-39.8, -31.6, -25.8], "PBE0-D3(BJ)": [-38.0, -30.1, -24.5], "r²SCAN-D4": [-39.4, -31.3, -25.6], "ωB97M(2)": [-39.8, -31.6, -25.8], "CCSD(T)": [-40.2, -31.9, -26.1]}}}}, "simulated_growth": {"about": "Simulated every 25 °C. Growth is the metal's atoms a nm² in the last cycle, and counts from 0.15. It's unlimited, as in chemical vapour deposition, if it's over 30 or if a dose of the precursor by itself still deposits over a quarter as much after 200 to 1,900 s of it, on the shared steps, which lack any traps or routes that this cycle's add. That deposit may then still be changing, by tenfold or more. What one reactant deposits otherwise is named at about that share, and etching is a net loss of the metal. Such rates assume an endless supply of gas. Self-limited growth needn't be saturated, since the cycle may clear the residues that stop a reactant by itself. A window is where growth is self-limited, the metal's share of the deposit is within 9 at.% of the film's, the precursor doesn't go on depositing with its residues, and no foreign solid is named. One is named only if it's favoured at the end of every dose (in unlimited growth, of the precursor's), among the elements and the incomplete set of compounds, nearly all binary, that were calculated. The face also has to hold over one atom a nm² of each of its foreign elements, even if only in whole ligands, so a solid may be favoured within a window too. Of several, the one that gains most for each of its atoms is named, though another may be more stable. Where the cycles swing, and no solid passes that test in all of them, one that passes it in over half of them is named. Wherever growth passed those tests as self-limited, up to five cycles were also run with the precursor's dose 100 times as long, and likewise with that of any co-reactant with Al or Zn. The precursor's part of a deposit is its metal, and that co-reactant's is all the rest. Unless that part was then under 4.5 atoms a nm², or under 7.5 times the usual growth, whole runs followed with the dose 10 and 100 times as long, and one that swings gives its mean. A rise from one length to the next is steep if each usual dose's length adds over 0.15 atoms a nm², and over a quarter of the usual growth. Growth doesn't count as self-limited where that part passes 45 atoms a nm² (80 for the precursor on a metal, with a co-reactant of Si or B, or with one of Al or Zn where the precursor alone deposits under 0.15) with or after a steep rise, even if it then levels off. Where the hundredfold dose gave under 45, but over 13.5 and over 22.5 times the usual growth, a dose 1,000 times as long was run too, which counts only if its own rise is steep. All those runs start from the clean face, which a longer dose can poison sooner, so a rise can be missed. The amounts are given up to 400 °C, and not for the further runs. All four functionals put every checked deposition from a halide, a carbonyl or RuO4 too far uphill, by about half of its enthalpy's mean size, so a lack of growth, or etching, may be false even where they agree.", "doubt": "Any metal from the precursor by itself grows at this compound face's rates, though it would soon cover the face, so such growth may be false. The precursor's carbon has no sink in the model's main runs, so any that stays shuts the face, and limits the growth by assumption. A lack of deposition by the precursor alone, or a window's upper end, is therefore no sign that it's stable. In the other limit, if its carbon can also become graphite with no barrier, which may be too easy, the precursor alone first goes on depositing at 125 °C in rev-vdW-DF2. Only bare C atoms and chains become graphite, so any other fragments can jam the face, and delay that by over 100 K. In rev-vdW-DF2 at 375 to 400 °C a dose converts or removes nearly all of the main solid in the one layer within reach, so with a deeper reach it might go on. Near or below the simulated amounts of O*, DFT's layers rebuild the face or react, so their saturation is unsure, and a real face may go on reacting.", "rev-vdW-DF2": {"outcomes": {"50 to 75 °C": "no growth of NiAl, with solid C favoured", "100 to 175 °C": "no growth of NiAl, with solid C favoured; the precursor by itself deposits more if its residues can form Ni3C (which is unstable to its elements at 300 °C, and so stands for an impure film)", "200 °C": "no growth of NiAl, with solid C favoured", "225 °C": "unlimited growth, with solid C favoured; the precursor by itself deposits more if its residues can form Ni3C (which is unstable to its elements at 300 °C, and so stands for an impure film)", "250 to 275 °C": "unlimited growth, off the film's composition, with solid C favoured; the precursor by itself deposits more if its residues can form Ni3C (which is unstable to its elements at 300 °C, and so stands for an impure film)", "300 to 350 °C": "unlimited growth, off the film's composition, with solid C favoured", "375 °C": "unlimited growth, off the film's composition, with solid C favoured; a dose converts or removes nearly all of the main solid within reach, so the amounts may depend on that assumed depth", "400 to 450 °C": "unlimited growth, with solid C favoured; a dose converts or removes nearly all of the main solid within reach, so the amounts may depend on that assumed depth", "475 to 525 °C": "unlimited growth, off the film's composition, with solid C favoured; a dose converts or removes nearly all of the main solid within reach, so the amounts may depend on that assumed depth; the co-reactant by itself, from the clean face, goes on depositing its own metal", "550 °C": "unlimited growth, off the film's composition, with solid C favoured; the co-reactant by itself, from the clean face, goes on depositing its own metal", "575 to 650 °C": "unlimited growth, off the film's composition, with solid C favoured"}, "°C": [100, 150, 200, 250, 300, 350, 400], "Ni in a cycle": [0, 0, 0.052, 7.2, 220, 430, 760], "Al in a cycle": [0, 0, 0.059, 3.9, 32, 97, 770], "Ni from the precursor alone, with no sink for its carbon": [0.13, 5.1, 72, 95, 1.9, 8.2, 41], "the same if its residues can form solids": [0.16, 6.9, 73, 200, 7.0, 0.84, 0.36], "Ni from the precursor alone, if its residues can form solids, and its carbon graphite, with no barrier": [0.13, 5.5, 68, 200, 6.9, 0.84, 0.36], "atoms from Al(CH3)2Cl alone, in one dose after a long exposure of the clean face": [0, 0, 0, 0, 0.43, 3.4, 31], "still_changing_in_the_last_cycle": "75 to 100, 200 and 325 to 350 °C", "earlier_cycles_that_did_grow_where_the_last_doesn't,_if_ten_or_more": {"75 °C": 38, "100 °C": 21, "200 °C": 28}, "C left in broken ligands by its first dose": [1.6, 2.3, 2.2, 2.5, 2.9, 4.8, 5.2], "at_200_°C_where_the_cycles_give_no_growth": {"left_on_each_nm2": {"Cl*": 9.0, "CH2*": 7.6, "Ni*": 4.0, "O*": 2.2}, "most_limiting_step": "None was confirmed. Making CH3* → CH3(g) ten times faster both ways raises the growth a few cycles later from 0.053 to 0.28, the most of 13 tried that pile up no residue, but that gain fades. Over the last 20 of 200 more cycles the mean growth is 0.0012 with that haste, and 0.00038 without. No other step was followed so long."}}, "r²SCAN+rVV10": {"outcomes": {"50 to 125 °C": "no growth of NiAl, with solid C favoured", "150 to 200 °C": "no growth of NiAl, with solid C favoured; the precursor by itself deposits more if its residues can form Ni3C (which is unstable to its elements at 300 °C, and so stands for an impure film)", "225 to 300 °C": "unlimited growth, with solid C favoured; the precursor by itself deposits more if its residues can form Ni3C (which is unstable to its elements at 300 °C, and so stands for an impure film)", "325 °C": "unlimited growth, with solid C favoured; a dose converts or removes nearly all of the main solid within reach, so the amounts may depend on that assumed depth; the precursor by itself deposits more if its residues can form Ni3C (which is unstable to its elements at 300 °C, and so stands for an impure film)", "350 °C": "unlimited growth, with solid C favoured; a dose converts or removes nearly all of the main solid within reach, so the amounts may depend on that assumed depth", "375 °C": "unlimited growth, off the film's composition, with solid C favoured; a dose converts or removes nearly all of the main solid within reach, so the amounts may depend on that assumed depth; the co-reactant by itself, from the clean face, goes on depositing its own metal; the precursor by itself deposits more if its residues can form Ni3C (which is unstable to its elements at 300 °C, and so stands for an impure film)", "400 to 425 °C": "unlimited growth, off the film's composition, with solid C favoured; the co-reactant by itself, from the clean face, goes on depositing its own metal", "450 to 600 °C": "unlimited growth, off the film's composition, with solid C favoured; a dose converts or removes nearly all of the main solid within reach, so the amounts may depend on that assumed depth; the co-reactant by itself, from the clean face, goes on depositing its own metal", "625 to 650 °C": "unlimited growth, off the film's composition, with solid C favoured; the co-reactant by itself, from the clean face, goes on depositing its own metal"}, "°C": [100, 150, 200, 250, 300, 350, 400], "Ni in a cycle": [0.0088, 0, 0.011, 1.7, 62, 650, 24], "Al in a cycle": [0.0055, 0.0088, 0.022, 1.9, 71, 720, 290], "Ni from the precursor alone, with no sink for its carbon": [0, 0.15, 1.9, 10, 110, 36, 27], "the same if its residues can form solids": [0, 0.18, 2.6, 17, 170, 100, 4.2], "Ni from the precursor alone, if its residues can form solids, and its carbon graphite, with no barrier": [0, 0.15, 2.6, 17, 170, 98, 4.2], "atoms from Al(CH3)2Cl alone, in one dose after a long exposure of the clean face": [0, 0, 0, 0.078, 12, 90, 450], "still_changing_in_the_last_cycle": "150 and 350 °C", "earlier_cycles_that_did_grow_where_the_last_doesn't,_if_ten_or_more": {"150 °C": 13}, "C left in broken ligands by its first dose": [1.1, 1.5, 2.0, 2.7, 2.7, 2.7, 4.2], "at_200_°C_where_the_cycles_give_no_growth": {"left_on_each_nm2": {"Cl*": 8.8, "CH2*": 7.5, "Al*": 2.4, "O*": 2.1}, "most_limiting_step": "Ni(CO)* → Ni* + CO*, in the dose and purge of Ni(CO)4. Its barrier on the bare face is 1.28 eV. Made ten times faster both ways, it raises the growth a few cycles later from 0.011 to 0.028, the most of 19 tried that pile up no residue. Over the last 20 of 200 more cycles the mean growth is 0.028 with that haste, and 0.013 without. It makes a bare adatom, which real growth may not need."}}, "optB88-vdW": {"outcomes": {"50 to 75 °C": "no growth of NiAl, with solid C favoured", "100 to 225 °C": "no growth of NiAl, with solid C favoured; the precursor by itself deposits more if its residues can form Ni3C (which is unstable to its elements at 300 °C, and so stands for an impure film)", "250 °C": "unlimited growth, with solid C favoured; the precursor by itself deposits more if its residues can form Ni3C (which is unstable to its elements at 300 °C, and so stands for an impure film)", "275 °C": "growth, off the film's composition, with solid C favoured; a dose converts or removes nearly all of the main solid within reach, so the amounts may depend on that assumed depth; the deposit rises steeply with a longer dose of Ni(CO)4, to several layers", "300 °C": "unlimited growth, off the film's composition, with solid C favoured", "325 °C": "unlimited growth, off the film's composition, with solid C favoured; a dose converts or removes nearly all of the main solid within reach, so the amounts may depend on that assumed depth", "350 to 375 °C": "unlimited growth, with solid C favoured; a dose converts or removes nearly all of the main solid within reach, so the amounts may depend on that assumed depth", "400 °C": "unlimited growth, off the film's composition, with solid C favoured; a dose converts or removes nearly all of the main solid within reach, so the amounts may depend on that assumed depth; the co-reactant by itself, from the clean face, goes on depositing its own metal", "425 °C": "the cycles deposit an excess of the co-reactant's metal, with solid C favoured; the co-reactant by itself, from the clean face, goes on depositing its own metal", "450 to 475 °C": "unlimited growth, off the film's composition, with solid C favoured; the co-reactant by itself, from the clean face, goes on depositing its own metal", "500 to 550 °C": "unlimited growth, off the film's composition, with solid C favoured; a dose converts or removes nearly all of the main solid within reach, so the amounts may depend on that assumed depth; the co-reactant by itself, from the clean face, goes on depositing its own metal", "575 °C": "unlimited growth, off the film's composition, with solid C favoured; the co-reactant by itself, from the clean face, goes on depositing its own metal", "600 to 650 °C": "unlimited growth, off the film's composition, with solid C favoured"}, "°C": [100, 150, 200, 250, 300, 350, 400], "Ni in a cycle": [0.018, 0, 0, 3.0, 74, 98, 7.9], "Al in a cycle": [0, 0, 0.11, 2.9, 26, 100, 12], "Ni from the precursor alone, with no sink for its carbon": [0.32, 10, 28, 1.6, 0.2, 0.73, 5.5], "the same if its residues can form solids": [0.43, 16, 100, 11, 0.6, 0.23, 0.12], "Ni from the precursor alone, if its residues can form solids, and its carbon graphite, with no barrier": [0.35, 13, 120, 11, 0.6, 0.23, 0.12], "atoms from Al(CH3)2Cl alone, in one dose after a long exposure of the clean face": [0, 0, 0, 0, 0.48, 3.9, 21], "atoms a nm² in a cycle with longer doses of Ni(CO)4": {"275 °C": {"times as long": [1, 10, 100], "Ni": [18, 84, 310], "Al": [11, 7.4, 6.7]}}, "still_changing_in_the_last_cycle": "50 to 75, 175 to 225, 325 to 350 and 425 °C", "earlier_cycles_that_did_grow_where_the_last_doesn't,_if_ten_or_more": {"75 °C": 27, "100 °C": 21, "200 °C": 35, "225 °C": 15}, "where_the_layer_swings_from_cycle_to_cycle_so_that_the_last_ones'_mean_is_given": "275 °C", "C left in broken ligands by its first dose": [2.2, 3.2, 3.0, 3.9, 4.4, 5.2, 5.2], "at_225_°C_where_the_cycles_give_no_growth": {"left_on_each_nm2": {"Cl*": 8.5, "CH2*": 6.5, "O*": 3.4, "Al*": 0.99}, "most_limiting_step": "CH3* → CH2* + H*, in the dose and purge of Al(CH3)2Cl. Its barrier on the bare face is 1.34 eV. Made ten times faster both ways, it raises the growth a few cycles later from 0.011 to 1, the most of 14 tried that pile up no residue. Over the last 20 of 200 more cycles the mean growth is 0.97 with that haste, and 1.6e-05 without."}}, "RPBE": {"outcomes": {"50 to 225 °C": "no growth of NiAl, with solid C favoured", "250 °C": "no growth of NiAl, with solid C favoured; the precursor by itself deposits more if its residues can form Ni3C (which is unstable to its elements at 300 °C, and so stands for an impure film)", "275 to 325 °C": "no growth of NiAl, with solid C favoured; the co-reactant by itself, from the clean face, goes on depositing its own metal; the precursor by itself deposits more if its residues can form Ni3C (which is unstable to its elements at 300 °C, and so stands for an impure film)", "350 to 400 °C": "the cycles deposit an excess of the co-reactant's metal, with solid C favoured; the co-reactant by itself, from the clean face, goes on depositing its own metal", "425 to 650 °C": "unlimited growth, off the film's composition, with solid C favoured; the co-reactant by itself, from the clean face, goes on depositing its own metal"}, "°C": [100, 150, 200, 250, 300, 350, 400], "Ni in a cycle": [0, -0.0059, 0, 0, 0, 0.024, 0.036], "Al in a cycle": [0, -0.006, 0.0076, 0, 0, 5.3, 60], "Ni from the precursor alone, with no sink for its carbon": [0, 0, 0.029, 0.33, 0.5, 0.4, 0.4], "the same if its residues can form solids": [0, 0, 0.031, 0.41, 1.1, 0.3, 0.25], "Ni from the precursor alone, if its residues can form solids, and its carbon graphite, with no barrier": [0, 0.023, 0.021, 0.056, 0.14, 0.26, 0.21], "atoms from Al(CH3)2Cl alone, in one dose after a long exposure of the clean face": [0.012, 0, 0, 0.064, 3.7, 29, 120], "still_changing_in_the_last_cycle": "125 and 175 °C", "earlier_cycles_that_did_grow_where_the_last_doesn't,_if_ten_or_more": {"200 °C": 14}, "C left in broken ligands by its first dose": [1.5, 1.6, 1.7, 1.9, 1.9, 1.8, 1.7], "at_325_°C_where_the_cycles_give_no_growth": {"left_on_each_nm2": {"Al*": 9.5, "CH2*": 5.5, "O*": 1.8, "Al(CH3)*": 1.8}, "most_limiting_step": "CH3* → CH2* + H*, in the dose and purge of Al(CH3)2Cl. Its barrier on the bare face is 1.41 eV. Made ten times faster both ways, it raises the growth a few cycles later from 0.025 to 0.25, the most of 29 tried that pile up no residue. Over the last 20 of 200 more cycles the mean growth is 0.25 with that haste, and 0.025 without."}}, "rev-vdW-DF2, if every adsorbate crowds every other": {"50 to 100 °C": "no growth of NiAl, with solid C favoured", "125 to 150 °C": "unlimited growth, off the film's composition, with solid C favoured; the precursor by itself deposits more if its residues can form Ni3C (which is unstable to its elements at 300 °C, and so stands for an impure film)", "175 to 275 °C": "no growth of NiAl, with solid C favoured; the precursor by itself deposits more if its residues can form Ni3C (which is unstable to its elements at 300 °C, and so stands for an impure film)", "300 to 350 °C": "unlimited growth, off the film's composition, with solid C favoured; the precursor by itself deposits more if its residues can form Ni3C (which is unstable to its elements at 300 °C, and so stands for an impure film)", "375 to 400 °C": "unlimited growth, with solid C favoured; the precursor by itself deposits more if its residues can form Ni3C (which is unstable to its elements at 300 °C, and so stands for an impure film)", "425 to 650 °C": "unlimited growth, off the film's composition, with solid C favoured"}, "rev-vdW-DF2, if a metal atom can join or leave the film with one halogen, as at a kink": {"50 to 75 °C": "no growth of NiAl, with solid C favoured", "100 to 175 °C": "no growth of NiAl, with solid C favoured; the precursor by itself deposits more if its residues can form Ni3C (which is unstable to its elements at 300 °C, and so stands for an impure film)", "200 °C": "no growth of NiAl, with solid C favoured", "225 °C": "unlimited growth, with solid C favoured; the precursor by itself deposits more if its residues can form Ni3C (which is unstable to its elements at 300 °C, and so stands for an impure film)", "250 to 275 °C": "unlimited growth, off the film's composition, with solid C favoured; the precursor by itself deposits more if its residues can form Ni3C (which is unstable to its elements at 300 °C, and so stands for an impure film)", "300 to 350 °C": "unlimited growth, off the film's composition, with solid C favoured", "375 °C": "unlimited growth, off the film's composition, with solid C favoured; a dose converts or removes nearly all of the main solid within reach, so the amounts may depend on that assumed depth", "400 to 450 °C": "unlimited growth, with solid C favoured; a dose converts or removes nearly all of the main solid within reach, so the amounts may depend on that assumed depth", "475 to 525 °C": "unlimited growth, off the film's composition, with solid C favoured; a dose converts or removes nearly all of the main solid within reach, so the amounts may depend on that assumed depth; the co-reactant by itself, from the clean face, goes on depositing its own metal", "550 °C": "unlimited growth, off the film's composition, with solid C favoured; the co-reactant by itself, from the clean face, goes on depositing its own metal", "575 to 650 °C": "unlimited growth, off the film's composition, with solid C favoured"}}, "one_simulated_cycle": {"about": "Cycle 100 of rev-vdW-DF2's simulation at 225 °C, on each nm². Only the largest amounts are given.", "doses": [{"dose": "Ni(CO)4", "gases_given_off_less_taken_up": {"CO(g)": 4.2, "Ni(CO)4(g)": -1.0, "H2(g)": 0.022}, "left_after_its_purge": {"Cl*": 8.9, "CH2*": 7.4, "Ni*": 6.1, "O*": 2.4}, "change_in_solids": {"NiAl(s)": -1.5, "Ni5Al3(s)": 0.51}}, {"dose": "Al(CH3)2Cl", "gases_given_off_less_taken_up": {"Al(CH3)2Cl(g)": -1300, "Al(CH3)Cl2(g)": 630, "Al(CH3)3(g)": 630, "CH3(g)": 2.6, "[Al(CH3)2Cl]2(g)": -0.054, "H2(g)": 0.051, "C2H4(g)": 0.017}, "left_after_its_purge": {"Cl*": 8.9, "CH2*": 7.5, "Ni*": 6.1, "O*": 2.4, "C*": 0.056}, "change_in_solids": {"NiAl(s)": 2.2, "Ni5Al3(s)": -0.44}}, {"dose": "H2", "gases_given_off_less_taken_up": {"H2(g)": -0.082, "CH4(g)": 0.033, "HCl(g)": 0.013, "Al(CH3)2Cl(g)": 0.0094}, "left_after_its_purge": {"Cl*": 8.9, "CH2*": 7.4, "Ni*": 6.1, "O*": 2.4, "H*": 0.07}, "change_in_solids": {}}]}, "simulated_window_up_to_400_°C": {"rev-vdW-DF2": "none", "r²SCAN+rVV10": "none", "optB88-vdW": "none", "RPBE": "none", "agreement": "No functional has one.", "rev-vdW-DF2, if every adsorbate crowds every other": "none", "rev-vdW-DF2, if the steps whose tops weren't found have no barrier": "none", "rev-vdW-DF2, if a metal atom can join or leave the film with one halogen, as at a kink": "none"}}